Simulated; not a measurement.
{"formula": "CuP2", "space_group": "P2_1/c", "property": "relaxed structure and ground state", "method": {"name": "AM05", "program": "VASP 6.6.1", "in_general": "The crystal is relaxed with density functional theory in VASP, a plane-wave PAW code, using AM05, a GGA functional, with spin. DFT starts from a learned potential's guess (PET-MAD or PET-OMat) where that lies near the starting structure, and from the starting structure too where the guess goes far. A few collinear magnetic orders are tried wherever a moment survives, and the relaxation keeps the starting symmetry unless such an order lowers it. All this is at 0 K, for perfectly ordered crystals, without zero-point energy, spin–orbit coupling, a Hubbard U or long-range dispersion forces. VASP gives the energies, forces and stresses, and our own optimiser moves the atoms and the cell, with the stress corrected for the finite cutoff."}, "values": {"volume_Å3_per_atom": 15.58, "density_g_per_cm3": 4.46, "formation_energy_eV_per_atom": -0.154, "band_gap_eV": 0.73, "least_direct_gap_eV": 0.82, "magnetic_order": "none"}, "structure": {"cell": {"a": 5.741, "b": 4.758, "c": 7.429, "beta": 112.83}, "sites": [["Cu", "4e", 0.1452, 0.0345, 0.4177], ["P", "4e", 0.2434, 0.724, 0.6966], ["P", "4e", 0.4049, 0.1184, 0.079]], "relaxed_in": "AM05", "starting_structure": "a measured one from the Crystallography Open Database", "before_relaxation": {"space_group": "P2_1/c", "cell": {"a": 5.802, "b": 4.807, "c": 7.525, "beta": 112.68}, "sites": [["Cu", "4e", 0.1435, 0.0395, 0.4158], ["P", "4e", 0.2493, 0.7212, 0.6989], ["P", "4e", 0.4066, 0.1147, 0.0805]]}}, "measured": ["Measured at an unlisted temperature: a = 5.802 Å, b = 4.807 Å, c = 7.525 Å and β = 112.68° (Acta Chemica Scandinavica 19, 229, 1965; COD 1541349). The relaxed volume is 3.4% smaller. In the measured cell, the relaxed fractional coordinates put every atom within 0.04 Å of its measured place."], "notes_on_the_results": {"notes": ["Relaxed CuP₂: space group P2_1/c, 12 atoms in the primitive cell, 15.58 Å³ per atom, 4.46 g/cm³", "Neighbours: Cu has 4 P at 2.24 to 2.43 Å and 1 Cu at 2.44 Å [CuP₄, with angles of 96 to 119°; 1 more P at 3.25 Å]. P1 has 2 P at 2.19 and 2.22 Å and 3 Cu (1 at 2.29, 1 at 2.36 and 1 at 2.43 Å). P2 has 3 P (1 at 2.19, 1 at 2.20 and 1 at 2.22 Å) and 1 Cu at 2.24 Å.", "Formation energy: −0.154 eV per atom, from fcc Cu (space group Fm-3m) and black P (space group Cmce; measured enthalpies start from red P or else from white P, which lies higher).", "Magnetism: no moments survive from a start with parallel spins.", "Band gap (AM05): 0.73 eV, indirect, from a point near k = (0, 0.33, 0) to a point near k = (0.05, 0, 0.19). The least direct gap is 0.82 eV, at a point near k = (0.01, 0, 0.19). Here k is in the reciprocal axes of the conventional cell."]}, "run_times": {"this_calculation": ["VASP, AM05 single point, 3 runs (12 atoms): from 32 s (24 k-points, spin-polarised, light settings) to 54 s (128 k-points) on 16 vCPUs, summing to 2.1 min.", "The learned potential PET-OMat, finite-difference Hessian to precondition DFT's relaxation (12 atoms): 10 s on 4 vCPUs (AMD EPYC).", "VASP, AM05 relaxation (12 atoms, 54 k-points, 4 steps): 76 s on 16 vCPUs (AMD EPYC).", "VASP, AM05 single point with band energies (12 atoms, 120 k-points, bands at 230 k-points): 2.1 min on 16 vCPUs (AMD EPYC).", "Together these used 89 vCPU-minutes."]}}